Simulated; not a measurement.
{"formula": "Mo2IrB2", "space_group": "P4/mbm", "property": "relaxed structure and formation energy", "method": {"name": "r²SCAN", "program": "dft", "known_error": "On alloys and other crystals with few anions or none in our tests, it missed measured formation enthalpies by 0.05 eV per atom and volumes by 1.5% on average. Its competing phases and elements may have used any of our builds. Put on one zero, their energies agreed within 0.13 meV per atom in nine of ten, but about one magnetic run in fifty ended in another state."}, "notes": ["A learned potential took the relaxation's first steps, and DFT finished it. No distortion of lower symmetry was looked for, except any that an order of spins or orbitals brings, so the crystal may be unstable against one.", "The values with spin–orbit coupling rest on a further run, with no atom moved. All the others leave it out.", "The hull is built from a list of measured and predicted phases of these elements, in the same method. Most of those were relaxed by a learned potential and then loosely by DFT, which in a few left the potential's cell as it was.", "In our tests the cohesive energies of 22 transition metals missed by 0.4 eV per atom on average, and a compound carries its elements' errors in proportion.", "The states at the Fermi level are averaged over about 0.1 eV.", "The formation energy is relative to bcc Mo, fcc Ir and α-rhombohedral B."], "structure": {"cell": {"a": 5.517, "c": 3.692}, "sites": [["Mo", "4g", 0.1686, 0.6686, 0], ["Ir", "2b", 0, 0, 0.5], ["B", "4h", 0.384, 0.884, 0.5]], "relaxed_in": "r²SCAN", "before_relaxation": {"source": "a calculated one from the Alexandria database", "space_group": "P4/mbm", "cell": {"a": 5.558, "c": 3.702}, "sites": [["Mo", "4g", 0.1692, 0.6692, 0], ["Ir", "2b", 0, 0, 0.5], ["B", "4h", 0.3839, 0.8839, 0.5]]}}, "values": {"formation_energy_eV_per_atom": -0.414, "energy_above_hull_meV_per_atom": 57, "cohesive_energy_eV_per_atom": 6.57, "band_gap_eV": 0.0, "states_at_fermi_level_per_eV_per_atom": 0.37, "unenhanced_sommerfeld_coefficient_mJ_per_K2_per_mol_of_atoms": 0.87, "density_g_per_cm3": 11.99, "volume_Å3_per_atom": 11.24, "magnetic_order": "none", "formation_energy_with_spin_orbit_eV_per_atom": -0.413, "band_gap_with_spin_orbit_eV": 0.0, "states_at_fermi_level_with_spin_orbit_per_eV_per_atom": 0.38, "dimensions_of_bonding": 3, "is_polar": false, "nearest_neighbours_Å": {"B–B": 1.81, "Ir–B": 2.21, "Mo–B": 2.44}, "neighbours": {"Mo": "6 B (4 at 2.44 and 2 at 2.50 Å), 5 Mo (1 at 2.63 and 4 at 2.90 Å) and 4 Ir at 2.76 Å", "Ir": "4 B at 2.21 Å and 8 Mo at 2.76 Å", "B": "1 B at 1.81 Å, 2 Ir at 2.21 Å and 6 Mo (4 at 2.44 and 2 at 2.50 Å)"}, "shortest_distances_of_other_pairs_Å": {"Ir–Ir": 3.69}, "lowest_mixture_of_other_formulas": [{"formula": "MoB", "space_group": "I4_1/amd", "share_of_atoms": 0.633, "formation_energy_eV_per_atom": -0.525, "structure_is_from": "the Materials Project"}, {"formula": "MoIr3", "space_group": "P6_3/mmc", "share_of_atoms": 0.2, "formation_energy_eV_per_atom": -0.36, "structure_is_from": "the Materials Project"}, {"formula": "Mo2Ir3B5", "space_group": "Imm2", "share_of_atoms": 0.167, "formation_energy_eV_per_atom": -0.399, "structure_is_by_analogy": true}], "energy_above_that_mixture_meV_per_atom": 57}, "measured": ["Measured on B2Mo2Ir (Pnnm): volume 11.20 Å³/atom (diffraction)."], "notes_on_the_results": {"notes": ["Another structure of this formula, a measured one (COD 1510720) in space group Pnnm, lies 13 meV per atom below the crystal. That structure has a formation energy of −0.428 eV per atom and 11.2 Å³ per atom, and is listed with 20 atoms in its primitive cell. On its own mesh of k-points, that structure's gap is zero in r²SCAN.", "No lower state came from starting with parallel spins."]}, "run_times": {"relaxation_and_ground_state": ["The learned potential PET-MAD, first guess at the structure, which DFT may not use (10 atoms): 13 s on 4 vCPUs (AMD EPYC).", "r²SCAN single point, 5 runs (10 atoms): from 5 s (300 k-points, light settings) to 14 s (784 k-points) on 4 vCPUs, summing to 46 s.", "r²SCAN relaxation (10 atoms, 320 k-points, 5 steps): 10 s on 4 vCPUs (AMD EPYC).", "r²SCAN single point with band energies (10 atoms, 384 k-points, bands at 198 k-points): 7 s on 16 vCPUs (Intel Xeon).", "r²SCAN single point with density of states (10 atoms, 250 k-points, 2,000-point k-mesh for the density of states): 14 s on 4 vCPUs (AMD EPYC).", "r²SCAN+SOC single point with density of states (10 atoms, 250 k-points, 2,000-point k-mesh for the density of states): 26 s on 16 vCPUs (Intel Xeon).", "Together these used 14 vCPU-minutes."]}}